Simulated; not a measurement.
{"series": "Core levels after adsorption of O on the close-packed faces of bare metals", "what_changes": "the metal", "about": "These values are gathered from the members' own records, and the series may have further members that aren't given here. A pair of members is compared in the methods that have both. The methods disagree on it if two put it in opposite orders, each by more than any stated margin, and it's otherwise too close to tell if one is within that margin. Signs are counted likewise. A percentage is null where the mean size is within the margin. Agreement between methods doesn't show that they're right.", "quantities": [{"quantity": "O 1s binding energy from the Fermi level, in eV", "methods_and_checks": ["Plane-wave PAW DFT in VASP 6.6.1, as the difference of total energies with and without a core hole, corrected on a surface for the hole's periodic images. Each functional takes the same structure, which r²SCAN+rVV10 in our DFT code relaxed, mostly from a learned potential's proposal. Each element's binding energies are tied to one measured line, so the functionals' agreement on their size shows little, and it's their changes between members that test them. The runs have a frozen core, and on our test molecules r²SCAN's 2p shifts of Al, Si, P and S were on average 6 to 7% larger than all-electron PySCF's, by up to 0.6 eV, and some metals' were off by as large a share or more. A small shift whose initial- and final-state parts nearly cancel can be off by a larger one. A member with unlike atoms of an element gives the sort that its note names. Unless the quantity names an element, that atom can be of another element from one member to the next, as the one that binds comes first. Outside metals each face has its own zero, its vacuum level, so a change of binding energy between faces includes that of their potentials, and spectra wouldn't show it as it stands. Members can differ in their site and coverage, and their own records have the known errors."], "members": [{"member": "bare Al(111)", "note": "1s of O, bonded to 3 Al of the surface; its sort is unchecked against measurements", "r²SCAN": 530.9, "RPBE": 530.84, "PBEsol": 531.04}, {"member": "bare Co(0001)", "note": "1s of O, bonded to 3 Co of the surface", "r²SCAN": 529.2, "RPBE": 529.53, "PBEsol": 529.76}, {"member": "bare Cu(111)", "note": "1s of O, bonded to 3 Cu of the surface", "r²SCAN": 528.68, "RPBE": 528.82, "PBEsol": 529.04}, {"member": "bare Ru(0001)", "note": "1s of O, bonded to 3 Ru of the surface", "r²SCAN": 530.32, "RPBE": 530.43, "PBEsol": 530.65}, {"member": "bare Rh(111)", "note": "1s of O, bonded to 3 Rh of the surface", "r²SCAN": 529.82, "RPBE": 529.97, "PBEsol": 530.19}, {"member": "bare Pd(111)", "note": "1s of O, bonded to 3 Pd of the surface", "r²SCAN": 529.44, "RPBE": 529.59, "PBEsol": 529.83}, {"member": "bare Ta(110)", "note": "1s of O, bonded to 3 Ta of the surface", "r²SCAN": 530.62, "RPBE": 530.63, "PBEsol": 530.81}, {"member": "bare W(110)", "note": "1s of O, bonded to 3 W of the surface; its sort is unchecked against measurements", "r²SCAN": 530.54, "RPBE": 530.62, "PBEsol": 530.8}, {"member": "bare Ir(111)", "note": "1s of O, bonded to 3 Ir of the surface", "r²SCAN": 530.16, "RPBE": 530.32, "PBEsol": 530.53}, {"member": "bare Pt(111)", "note": "1s of O, bonded to 3 Pt of the surface", "r²SCAN": 529.9, "RPBE": 530.06, "PBEsol": 530.28}], "agreement": {"margin": 0.1, "all methods": {"on_each_member's_sign": {"agree": 10, "disagree": 0}, "on_each_pair's_order": {"agree": 42, "disagree": 0, "too_close_to_tell": 3}}, "RPBE against r²SCAN": {"on_each_member's_sign": {"agree": 10, "disagree": 0}, "on_each_pair's_order": {"agree": 42, "disagree": 0, "too_close_to_tell": 3}, "mean_difference": 0.123, "mean_absolute_difference_as_percent_of_the_mean_size": 0.0, "mean_absolute_difference_in_changes_between_members_as_percent_of_their_mean_size": 13.7}, "PBEsol against r²SCAN": {"on_each_member's_sign": {"agree": 10, "disagree": 0}, "on_each_pair's_order": {"agree": 42, "disagree": 0, "too_close_to_tell": 3}, "mean_difference": 0.335, "mean_absolute_difference_as_percent_of_the_mean_size": 0.1, "mean_absolute_difference_in_changes_between_members_as_percent_of_their_mean_size": 15.9}}}, {"quantity": "shift from the substrate's own line, of a surface atom that the species has changed, in eV", "methods_and_checks": ["Plane-wave PAW DFT in VASP 6.6.1, as the difference of total energies with and without a core hole, corrected on a surface for the hole's periodic images. Each functional takes the same structure, which r²SCAN+rVV10 in our DFT code relaxed, mostly from a learned potential's proposal. Each element's binding energies are tied to one measured line, so the functionals' agreement on their size shows little, and it's their changes between members that test them. The runs have a frozen core, and on our test molecules r²SCAN's 2p shifts of Al, Si, P and S were on average 6 to 7% larger than all-electron PySCF's, by up to 0.6 eV, and some metals' were off by as large a share or more. A small shift whose initial- and final-state parts nearly cancel can be off by a larger one. A member with unlike atoms of an element gives the sort that its note names. Unless the quantity names an element, that atom can be of another element from one member to the next, as the one that binds comes first. Outside metals each face has its own zero, its vacuum level, so a change of binding energy between faces includes that of their potentials, and spectra wouldn't show it as it stands. Members can differ in their site and coverage, and their own records have the known errors."], "members": [{"member": "bare Al(111)", "note": "2p3/2 of surface Al bonded to 9 Al, and to O of the species; its sort is unchecked against measurements", "r²SCAN": 0.48, "RPBE": 0.48, "PBEsol": 0.48}, {"member": "bare Co(0001)", "note": "2p3/2 of surface Co bonded to 9 Co, and to O of the species; its own record has a doubt", "r²SCAN": 0.03, "RPBE": 0.02, "PBEsol": 0.0}, {"member": "bare Cu(111)", "note": "2p3/2 of surface Cu bonded to 9 Cu, and to O of the species", "r²SCAN": -0.41, "RPBE": -0.39, "PBEsol": -0.38}, {"member": "bare Ru(0001)", "note": "3d5/2 of surface Ru bonded to 9 Ru, and to O of the species", "r²SCAN": -0.01, "RPBE": -0.03, "PBEsol": -0.01}, {"member": "bare Rh(111)", "note": "3d5/2 of surface Rh bonded to 9 Rh, and to O of the species", "r²SCAN": -0.11, "RPBE": -0.14, "PBEsol": -0.14}, {"member": "bare Pd(111)", "note": "3d5/2 of surface Pd bonded to 9 Pd, and to O of the species", "r²SCAN": 0.46, "RPBE": 0.4, "PBEsol": 0.38}, {"member": "bare Ta(110)", "note": "4f7/2 of surface Ta bonded to 10 Ta, and to O of the species", "r²SCAN": 0.81, "RPBE": 0.75, "PBEsol": 0.75}, {"member": "bare W(110)", "note": "4f7/2 of surface W bonded to 10 W, and to O of the species; its sort is unchecked against measurements", "r²SCAN": 0.11, "RPBE": 0.09, "PBEsol": 0.1}, {"member": "bare Ir(111)", "note": "4f7/2 of surface Ir bonded to 9 Ir, and to O of the species", "r²SCAN": -0.21, "RPBE": -0.21, "PBEsol": -0.2}, {"member": "bare Pt(111)", "note": "4f7/2 of surface Pt bonded to 9 Pt, and to O of the species", "r²SCAN": 0.2, "RPBE": 0.15, "PBEsol": 0.14}], "agreement": {"margin": 0.1, "all methods": {"on_each_member's_sign": {"agree": 7, "disagree": 0, "too_close_to_tell": 3}, "on_each_pair's_order": {"agree": 39, "disagree": 0, "too_close_to_tell": 6}}, "RPBE against r²SCAN": {"on_each_member's_sign": {"agree": 7, "disagree": 0, "too_close_to_tell": 3}, "on_each_pair's_order": {"agree": 39, "disagree": 0, "too_close_to_tell": 6}, "mean_difference": -0.023, "mean_absolute_difference_as_percent_of_the_mean_size": 9.5, "mean_absolute_difference_in_changes_between_members_as_percent_of_their_mean_size": 7.5}, "PBEsol against r²SCAN": {"on_each_member's_sign": {"agree": 7, "disagree": 0, "too_close_to_tell": 3}, "on_each_pair's_order": {"agree": 39, "disagree": 0, "too_close_to_tell": 6}, "mean_difference": -0.023, "mean_absolute_difference_as_percent_of_the_mean_size": 11.0, "mean_absolute_difference_in_changes_between_members_as_percent_of_their_mean_size": 9.8}}}]}